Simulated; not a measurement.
{"formula": "Bi4Si3O12", "space_group": "I-43d", "property": "the elastic constants, and the bulk, shear and Young's moduli", "method": {"name": "small strains, starting from the crystal as relaxed in vdW-DF2", "program": "VASP 6.6.1", "run_in": "vdW-DF2", "as_run": ["VASP strained the relaxed crystal, in vdW-DF2."], "in_general": "The cell is strained slightly along each independent direction, its atoms are relaxed, and the elastic constants are read from the stresses, in the ground state's own method and magnetic order. The moduli are Hill's means for a dense polycrystal at 0 K. They say how a perfect crystal gives at first, and nothing of when it yields or breaks. Our DFT code, VASP or ABINIT gives the forces and stresses, and our own scripts fit the constants to them. Outside our DFT code they also relax the atoms, and they correct VASP's stress for its cutoff."}, "notes": ["VASP strained the relaxed crystal, in vdW-DF2."], "values": {"bulk_modulus_in_GPa": 60, "shear_modulus_in_GPa": 48, "Young's_modulus_in_GPa": 114}, "structure": {"cell": {"a": 10.577}, "sites": [["Bi", "16c", 0.0845, 0.0845, 0.0845], ["Si", "12a", 0.375, 0, 0.25], ["O", "48e", 0.04, 0.118, 0.6921]], "relaxed_in": "vdW-DF2", "starting_structure": "a measured one from the Crystallography Open Database"}, "notes_on_the_results": {"notes": ["Elastic constants in GPa (atoms relaxed under strains of about 1%): C₁₁ = 129, C₁₂ = 25.0, C₄₄ = 45.5.", "A polycrystal, by Hill's mean: bulk modulus 59.7 GPa, shear modulus 48.0 GPa, Young's modulus 114 GPa, Poisson's ratio 0.18."]}, "run_times": {"this_calculation": ["The learned potential PET-OMat, finite-difference Hessian to precondition DFT's relaxation, 3 runs (38 atoms): 5 to 10 s each on 4 vCPUs (AMD EPYC), summing to 24 s.", "VASP, vdW-DF2 relaxation in a fixed cell for the elastic constants, 3 runs (38 atoms, 32 k-points): from 3.9 min (2 steps) to 23 min (5 steps) on 32 vCPUs (AMD EPYC), summing to 38 min.", "Together these used 20 vCPU-hours."]}}